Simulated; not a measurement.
{"formula": "CoMn3O8", "space_group": "P6_3mc", "property": "magnetic ordering temperature, exchange couplings and magnons", "method": {"name": "r²SCAN+U (U = 2.3 eV on Co and 1.7 eV on Mn) fit to collinear orders' energies, with a classical Monte Carlo", "program": "The DFT code and UppASD 6.0.2", "known_error": "On oxides and fluorides with a U it was mostly too low, and came within a quarter of the measured ordering temperature for 7 of 9 in our first test but only 1 of 11 in a second, where it gave 0.1 to 2 times the measured one, and it was far too high for a ferromagnetic iodide."}, "notes": ["In a ferrimagnet the Curie–Weiss temperature describes only the susceptibility far above the transition, and says little about the transition itself.", "The Curie–Weiss temperature is much rougher than an ordering temperature, and can have the wrong sign where couplings compete.", "A coupling's neighbours are the number of such pairs that an atom of its first site has, on average.", "With a U the couplings and magnons may still be too strong. Classical spins order too low, which can hide that in the temperature.", "The remaining notes are on the crystal's structure and ground state.", "In our tests on oxides, the gap in r²SCAN with a U missed measured ones by 0.5 eV on average, and was about as often too wide as too narrow.", "r²SCAN+U can choose the wrong magnetic order, or give one to a crystal that really has none."], "caution": "The crystal's structure or ground state is in some doubt; see the notes after the results.", "values": {"curie_temperature_K": 91, "mean_field_temperature_K": 158, "curie_weiss_temperature_K": -25, "model_keeps_the_order": true, "magnon_bandwidth_meV": null, "spin_wave_stiffness_meV_Å2": 29, "exchange_stiffness_pJ_per_m": 0.79, "mean_spins_within_spheres_μB": {"Co": 0.9, "Mn": 2.6}, "chief_couplings": [{"pair": "Mn–Mn", "distance_Å": 2.81, "neighbours": 2, "spins": "parallel", "J_meV": 8.1}, {"pair": "Mn–Mn", "distance_Å": 4.57, "neighbours": 4, "spins": "parallel", "J_meV": -1.5}, {"pair": "Mn–Mn", "distance_Å": 4.9, "neighbours": 4, "spins": "parallel", "J_meV": -0.6}, {"pair": "Co–Mn", "distance_Å": 2.86, "neighbours": 3, "spins": "opposed", "J_meV": -3.5}, {"pair": "Co–Mn", "distance_Å": 3.41, "neighbours": 6, "spins": "opposed", "J_meV": -8.2}, {"pair": "Co–Mn", "distance_Å": 4.93, "neighbours": 6, "spins": "opposed", "J_meV": -0.6}]}, "structure": {"cell": {"a": 5.66, "c": 8.519}, "sites": [["Co", "2b", "1/3", "2/3", 0], ["Mn", "6c", 0.1676, 0.8324, 0.2766], ["O", "2a", 0, 0, 0.1683], ["O", "2b", "1/3", "2/3", 0.3886], ["O", "6c", 0.169, 0.831, 0.8862], ["O", "6c", 0.4781, 0.5219, 0.1435]], "relaxed_in": "r²SCAN+U (U = 2.3 eV on Co and 1.7 eV on Mn)", "starting_structure": "a calculated one from the Materials Project"}, "ground_state": {"method": "r²SCAN+U", "program": "dft", "energy_above_hull_meV_per_atom": 92, "magnetic_order": "ferrimagnetic"}, "notes_on_the_results": {"notes": ["The couplings are from the energies of collinear orders, with the relaxed crystal held. 12 runs were made, in cells of up to 48 atoms, of which 2 are left out, for moments that changed their sizes or directions. The k-meshes have 24 to 48 points.", "They are fitted to E = −Σ J e·e over pairs of unit vectors, so a positive J favours parallel spins. There are 7 couplings, out to 4.9 Å, which take in those of longer bonds. Of the couplings, 1 is too small to tell from none, and taken as none. The fit misses the energies by 0.08 meV per spin, where those energies span 23 meV per spin.", "All of one atom's couplings add up to: Co +63.6, Mn +29.0 meV. In such a sum each counts as positive where it favours this order. In the model, parallel spins lie 32 meV per spin above this order, with the structure held.", "In the model this order is stable against every small turn, so no spiral, canting or other order lies lower.", "The magnons are from linear spin-wave theory without anisotropy. Their stiffness is the geometric mean of three principal values that run from 9.6 to 51 meV Å². The stiffness is for the crystal's own net moment, which is 1.16 times the sum of the model's spins. No run with parallel spins was kept, so the spins' sizes are those within spheres, which hold only part of an insulator's spin, and as little as half of a 4d or 5d ion's. So the bandwidth, and any speed, are too high by up to twofold, and where spins differ the Curie–Weiss temperature is off too.", "Since they are too high, the magnons' bandwidth and any speed aren't given as values.", "With the same couplings, quantum spins that all had one S would have mean-field and Curie–Weiss temperatures (S + 1)/S times as large as these classical ones. But the model's moments differ in size, and if the real spins do too, no such factor holds.", "The remaining notes are on the crystal's structure and ground state.", "The gap depends on the magnetic order: on the k-points of the final runs in r²SCAN+U, an order with opposed spins at +2.1 meV per Co or Mn atom has a gap about 0.4 eV wider than the given order's."]}, "run_times": {"this_property": ["r²SCAN+U single point, 4 runs (24 atoms, 48 k-points, spin-polarised): 22 to 25 s each on 4 vCPUs (AMD EPYC), summing to 93 s.", "r²SCAN+U single point, 8 runs (spin-polarised): from 16 s (48 atoms, 24 k-points) to 34 s (24 atoms, 48 k-points) on 16 vCPUs, summing to 3.1 min.", "UppASD, classical Heisenberg Monte Carlo temperature scan with the model's ground state and spin waves (8 spins and 60 couplings per cell, supercells of some thousands of spins): 23 s on 16 vCPUs (Intel Xeon).", "Together these used 62 vCPU-minutes."]}}